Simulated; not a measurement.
{"formula": "SrCuScS3", "space_group": "Cmcm", "property": "point defect", "of": {"defect": "N on S's site", "site": ["S", "4c", 0, 0.9275, 0.25]}, "method": {"name": "DD-RSH-CAM supercell at one k-point, with the atoms held where r²SCAN left them after a search in PBEsol, and corrected for its size", "program": "VASP 6.6.1, with our DFT code for the band gap and the permittivities, and pydefect 0.10.1 for the correction", "known_error": "Four deep acceptors' levels were 0.4 to 1.2 eV deeper than measured."}, "notes": ["Only the nearest neighbours are listed, so longer bonds may be left out.", "The remaining notes are on the crystal's structure and ground state.", "r²SCAN puts Cu's and Ag's filled d levels too high, so such a compound's gap is typically 0.6 to 1.1 eV too narrow, and can close."], "values": {"host_band_gap_eV": 2.39, "stable_charges": [2, -1], "transition_levels": [{"charges": "+2/-1", "above_valence_band_eV": 0.42, "below_conduction_band_eV": 1.97}]}, "structure": {"cell": {"a": 3.827, "b": 12.906, "c": 9.744}, "sites": [["Sr", "4c", 0, 0.2522, 0.25], ["Cu", "4c", 0, 0.5292, 0.25], ["Sc", "4a", 0, 0, 0], ["S", "4c", 0, 0.9275, 0.25], ["S", "8f", 0, 0.3679, 0.5587]], "relaxed_in": "r²SCAN", "starting_structure": "a calculated one, made by putting other elements into a structure from the Materials Project or the Crystallography Open Database and relaxing it with the learned potential PET-OMat"}, "ground_state": {"method": "r²SCAN", "program": "our DFT code", "energy_above_hull_meV_per_atom": 0, "magnetic_order": "none"}, "notes_on_the_results": {"notes": ["Charges from +3 to −1 were calculated, in a supercell of 60 atoms whose images lie 9.7 Å apart. There, at one mean-value k-point, away from Γ, VASP relaxed 17 defect structures with PBEsol, and then, with r²SCAN, the best at each charge that the defect held. A relaxation stops, often at its first step in the second functional, once it is predicted to gain under 4 meV more in the first or 8 meV in the second, and that gain is counted. One that runs out of steps may have up to 50 meV left. The size correction (after Kumagai and Oba) uses a static permittivity of 13 to 21 by axis. Of two sites it is on the one that is lowest at a charge of −1, by 0.08 eV in PBEsol. Its other charges were started only there, and on another site its levels may differ.", "VASP then ran DD-RSH-CAM on four of the defect's structures and on the perfect cell, with the atoms held. Those are the states that were stable in r²SCAN or might become so, and the hybrid hasn't tested any other charge. The valence-band top is the perfect cell's highest level, moved by r²SCAN's step from its k-point to the true top, and the gap of 2.4 eV is DD-RSH-CAM's by our DFT code. DD-RSH-CAM's share of exact exchange falls from 100% at short range to 15% at long range, which is the inverse of the crystal's electronic permittivity, and is half way between at 0.4 Å. In our tests DD-RSH-CAM gives Cu₂O its measured gap, but makes those of CuCl, CuBr and CuI 0.5 to 0.8 eV too wide.", "As the Fermi level rises through the gap, the defect's charge goes from +2 to −1. (+2/−1) lies 0.42 eV above the valence-band top and 1.97 eV below the conduction-band bottom. It takes more than one electron at once (negative U), and there the charge +1 lies 0.33 eV higher and 0 lies 0.17 eV higher.", "Counting from the valence-band top, the study from r²SCAN's energies, in HSE06's gap of 1.9 eV, has (0/−1) shallow, about 0.031 eV from the valence-band top by a hydrogen-like model.", "At a charge of −1, it has 2 Cu at 2.10 Å, 2 Sc at 2.17 Å and 2 Sr at 2.86 Å, where S had 2 Cu at 2.32 Å, 2 Sc at 2.61 Å and 2 Sr at 2.96 Å. At a charge of +2, with one unpaired electron and 78% of the atoms' spin on one Cu, it has 1 S at 1.75 Å, 1 Cu at 1.97 Å, 1 Sc at 2.09 Å and 1 Sr at 2.64 Å, where S had 2 Cu at 2.32 Å, 2 Sc at 2.61 Å and 2 Sr at 2.96 Å (of which 1 Sr is now 3.67 Å away, 1 Cu is now 3.92 Å away and 1 Sc is now 4.24 Å away), and lies 1.6 Å off the site."]}, "run_times": {"this_property": ["Our DFT code, r²SCAN DFPT permittivity and Born charges with their ground state (12 atoms, 96 k-points, further k-points of its own for the field's response): 32 s on 16 vCPUs (AMD EPYC).", "Our DFT code, RPA@r²SCAN dielectric matrix at one q-point with its ground state (12 atoms, 3 k-points, 1,004 empty bands, 150 eV screening cutoff): 20 s on 16 vCPUs (Intel Xeon).", "Our DFT code, DD-RSH-CAM single point (12 atoms, 96 k-points): 67 s on 16 vCPUs (AMD EPYC 9R45).", "Our DFT code, DD-RSH-CAM's screened stand-in single point with band energies (12 atoms, 96 k-points, bands at 1 k-point): 2.3 min on 16 vCPUs (Intel Xeon 6975P-C).", "Our DFT code, r²SCAN single point (12 atoms, 48 k-points): 9 s on 4 vCPUs (Intel Xeon).", "Our DFT code, HSE06 single point with band energies (12 atoms, 96 k-points, bands at 1 k-point): 73 s on 16 vCPUs (AMD EPYC).", "Our DFT code, r²SCAN single point with band energies (12 atoms, 96 k-points, bands at 4 k-points): 16 s on 4 vCPUs (Intel Xeon).", "Our DFT code, r²SCAN DFPT Γ-point phonons, permittivity and Born charges with their ground state (12 atoms, 96 k-points, further k-points of its own for the field's response): 53 s on 16 vCPUs (AMD EPYC).", "pydefect, finite-size charge corrections, 23 runs: 2 to 3 s each on 4 vCPUs, summing to 56 s.", "Its runs, timed or not, include those on the perfect crystal, and the semilocal search for the defect's structures."]}}